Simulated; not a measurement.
{"formula": "NiCr5S8", "space_group": "P-1", "property": "band gap", "method": {"name": "HSE06, without phonons or spin–orbit coupling", "program": "dft", "known_error": "In our tests HSE06 and r²SCAN disagreed on which magnets are half-metals, as on Co₂MnSi and Co₂FeSi, and we have no test of one spin's gap against measurement."}, "notes": ["HSE06 exaggerates a metal's splitting of the spins, and can make a half-metal of one that really has no such gap, or no moments.", "The calculation keeps the crystal's symmetry, so it could miss a gap that needs orbitals or charges to order, or atoms to pair.", "The remaining notes are on the crystal's structure and ground state.", "Without a U, r²SCAN can turn an insulating sulfide or selenide with moments into a metal, as r²SCAN did GaV₄S₈ in our tests, though most such metals had no gap in HSE06 either.", "r²SCAN can give a metal moments that are too large, or that the real one lacks, and can choose the wrong order.", "r²SCAN's large moments on Cr made several metals' volumes over 5% too large in our tests."], "caution": "The crystal's structure or ground state is in some doubt; see the notes after the results.", "structure": {"cell": {"a": 6.543, "b": 6.64, "c": 6.909, "alpha": 104.99, "beta": 105.44, "gamma": 116.29}, "sites": [["Ni", "1a", 0, 0, 0], ["Cr", "1b", 0, 0, 0.5], ["Cr", "2i", 0.2461, 0.7236, 0.9949], ["Cr", "2i", 0.2527, 0.7203, 0.4908], ["S", "2i", 0.1976, 0.4466, 0.16], ["S", "2i", 0.1963, 0.4496, 0.6632], ["S", "2i", 0.2901, 0.022, 0.8264], ["S", "2i", 0.2871, 0.0242, 0.3289]], "relaxed_in": "r²SCAN", "starting_structure": "a calculated one from the Materials Project"}, "values": {"band_gap_eV": 0.0, "gap_of_one_spin_eV": 2.51}, "ground_state": {"method": "r²SCAN", "program": "dft", "energy_above_hull_meV_per_atom": 13, "band_gap_eV": 0.0, "magnetic_order": "ferrimagnetic", "kind_of_order_is_decided_in_this_method": false}, "notes_on_the_results": {"notes": ["It is a half-metal in HSE06: the minority spin has a gap of 2.51 eV, with the Fermi level about 1.6 eV above the gap's lower edge.", "In r²SCAN it is a half-metal too.", "The remaining notes are on the crystal's structure and ground state.", "The magnetic order is undecided, since the lowest states are too close to rank with confidence."]}, "run_times": {"this_property": ["HSE06 single point with band energies, 2 runs (14 atoms, 4×4×4 k-mesh, bands at 6 k-points, spin-polarised): 61 to 93 s each on 16 vCPUs (AMD EPYC).", "PBEsol+U single point, 6 runs (14 atoms, 3×3×3 k-mesh, spin-polarised): 11 to 16 s each on 4 vCPUs (AMD EPYC), summing to 87 s.", "PBEsol+U search for the lowest filling of the orbitals (14 atoms, 3×3×3 k-mesh, spin-polarised, light settings): 18 s on 4 vCPUs (AMD EPYC).", "Together these used 48 vCPU-minutes."]}}